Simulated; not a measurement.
{"formula": "YMgSc4Se8", "space_group": "R3m", "property": "electric field gradients and quadrupole couplings", "method": {"name": "r²SCAN+rVV10", "program": "dft", "known_error": "In our tests on 74 crystals, 83 quadrupole couplings of various elements lay typically 10% from the measured ones, and within 25% four times in five, though small ones can be far off."}, "notes": ["The gradients are for atoms at rest. Vzz is the tensor's principal value of largest size. A coupling is the size of eQVzz/h, for the isotope's tabulated quadrupole moment Q (Stone, IAEA, INDC(NDS)-0833, 2021). A site's number counts its element's sites in the structure's order."], "caution": "Some of these results are doubtful; see the notes after them.", "structure": {"cell": {"a": 7.923, "c": 19.74}, "sites": [["Y", "3a", 0, 0, 0], ["Mg", "3a", 0, 0, 0.3722], ["Sc", "3a", 0, 0, 0.6261], ["Sc", "9b", 0.1701, 0.8299, 0.8311], ["Se", "3a", 0, 0, 0.2418], ["Se", "3a", 0, 0, 0.7573], ["Se", "9b", 0.1613, 0.8387, 0.0877], ["Se", "9b", 0.1722, 0.8278, 0.5756]], "relaxed_in": "r²SCAN+rVV10", "starting_structure": "a calculated one from the Alexandria database"}, "values": {"sites": {"Y": {"Vzz_1e21_V_per_m2": -0.69, "asymmetry": 0.0}, "Mg": {"Vzz_1e21_V_per_m2": -0.22, "asymmetry": 0.0, "isotope": "25Mg", "quadrupole_coupling_size_MHz": 1.06, "highest_NQR_line_MHz": 0.318}, "Sc1": {"Vzz_1e21_V_per_m2": -1.1, "asymmetry": 0.0, "Vzz_axis": "along c (towards a neighbouring Se)", "isotope": "45Sc", "quadrupole_coupling_size_MHz": 5.85, "highest_NQR_line_MHz": 1.25}, "Sc2": {"Vzz_1e21_V_per_m2": 0.46, "asymmetry": 0.75, "Vzz_axis": "at 55° to its shortest bond (to Se)", "isotope": "45Sc", "quadrupole_coupling_size_MHz": 2.47, "highest_NQR_line_MHz": 0.497}, "Se1": {"Vzz_1e21_V_per_m2": 5.04, "asymmetry": 0.0}, "Se2": {"Vzz_1e21_V_per_m2": 1.88, "asymmetry": 0.0}, "Se3": {"Vzz_1e21_V_per_m2": 5.19, "asymmetry": 0.76}, "Se4": {"Vzz_1e21_V_per_m2": -2.98, "asymmetry": 0.8}}}, "ground_state": {"method": "r²SCAN+rVV10", "program": "dft", "energy_above_hull_meV_per_atom": 85, "magnetic_order": "none"}, "notes_on_the_results": {"notes": ["At Y, Mg, Se1, Se2, Se3 and Se4, a coarser mesh of k-points may change the gradient by up to a quarter, or by 0.04 × 10²¹ V/m² where it is small.", "Where the asymmetry is near 1, Vzz's sign and axis say little.", "The remaining notes are on the crystal's structure and ground state.", "The ground state's Fermi level lies about 0.4 eV above a gap of about 1.9 eV, with 1 electron between them for every 14 atoms."]}, "run_times": {"this_property": ["r²SCAN+rVV10 single point with electric field gradients, 2 runs (14 atoms): 14 s (8×8×8 k-mesh) and 29 s (320 k-points) on 16 vCPUs."]}}